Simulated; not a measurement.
{"formula": "WSe2", "space_group": "P6_3/mmc", "property": "point defect", "of": {"defect": "Zr on W's site"}, "method": {"name": "HSE06 supercell at one k-point, with the atoms relaxed from where r²SCAN+rVV10 left them after a search in PBEsol, and corrected for its size", "program": "VASP 6.6.1, with our DFT code for the band gap and the permittivities, and pydefect 0.10.1 for the correction", "known_error": "Twelve levels of V to Ni in five semiconductors, none an oxide or halide, lay 0.2 eV too near the valence band on average and up to 0.75; those tests had no relaxation in the hybrid and no 4d or 5d guest. This method failed a later check on impurities of many sorts, though it would have passed without the cases in Ge. It missed 11 of 52 measured levels, and we allowed at most a fifth. With each missed one put at a band edge, it was off by 17% of the gap on average, and a guess of mid-gap by 24%. That leaves out 54 more, which it hadn't settled or hadn't been run for. Of the 33 in hosts other than Ge it missed 2, and was off by 9%, against that guess's 24%."}, "notes": ["Charges from +2 to −2 were calculated, in a supercell of 54 atoms whose images lie 9.9 Å apart. There, at one mean-value k-point, away from Γ, VASP relaxed 21 defect structures with PBEsol, and then, with r²SCAN+rVV10, the best at each charge that the defect held. A relaxation stops, often at its first step in the second functional, once it is predicted to gain under 4 meV more in the first or 8 meV in the second, and that gain is counted. One that runs out of steps may have up to 50 meV left. The size correction (after Kumagai and Oba) uses a static permittivity of 6.4 to 14.6 by axis.", "Each charge's spin was chosen at a k-point that splits degenerate levels, and in PBEsol unless another came close there, so a higher one may be the true one. An electron that might trap itself beside it wasn't sought. Only the nearest neighbours are listed, so longer bonds may be left out.", "The remaining notes are on the crystal's structure and ground state.", "The gap in r²SCAN+rVV10 is typically 20 to 30% too narrow, by our tests."], "structure": {"cell": {"a": 3.3, "c": 13.149}, "sites": [["W", "2c", "1/3", "2/3", 0.25], ["Se", "4f", "1/3", "2/3", 0.6233]], "relaxed_in": "r²SCAN+rVV10", "starting_structure": "a measured one from the Crystallography Open Database"}, "values": {"stable_charges": null, "transition_levels": null}, "ground_state": {"method": "r²SCAN+rVV10", "program": "our DFT code", "energy_above_hull_meV_per_atom": 0, "magnetic_order": "none"}, "notes_on_the_results": {"notes": ["The defect's levels aren't settled, since not every starting structure settled in the search for a distortion that traps a hole there. What follows is what came out all the same, and none of it is settled.", "VASP then relaxed the perfect cell and five of the defect's structures in HSE06, on the same lattice but without dispersion forces. The perfect cell's atoms moved by up to 0.02 Å, which gained 0.13 eV, and the defect's structures were given the same moves beforehand. The valence-band top is the perfect cell's highest level, moved by r²SCAN's step from its k-point to the true top. The gap of 1.52 eV is HSE06's by our DFT code on r²SCAN's structure, plus the 0.02 eV by which relaxing widened it at the cell's k-point. These values leave out spin–orbit coupling, which narrows the ground state's gap by 0.08 eV.", "As the Fermi level rises through the gap, the defect's charge goes from 0 to −1, then −2. (0/−1) lies 0.28 eV above the valence-band top and 1.24 eV below the conduction-band bottom. (−1/−2) lies 0.84 eV above the valence-band top and 0.68 eV below the conduction-band bottom.", "Counting from the valence-band top, the study from r²SCAN+rVV10's energies, in HSE06's gap of 1.50 eV on r²SCAN's structure, has (0/−1) at 0.30 eV; (−1/−2) at 0.78 eV.", "At a charge of 0, it has 6 Se at 2.61 Å, where W had 6 Se at 2.52 Å. At a charge of −1, with one unpaired electron and 80% of the atoms' spin on six W and one Zr, it has 6 Se at 2.61 Å, where W had 6 Se at 2.52 Å. At a charge of −2, it has 6 Se at 2.61 Å, where W had 6 Se at 2.52 Å.", "In HSE06 some of the charge is in a band at a charge of +2, so that state is left out.", "The defect's own relaxation in HSE06 gained 0.01 eV at +1, 0.00 eV at 0, 0.00 eV at −1 and 0.00 eV at −2.", "At a charge of −2 the defect can capture a hole from the valence-band top, which frees 0.84 eV. Its luminescence isn't settled, since its levels aren't, so these numbers are only for information. The atoms then move, by 0.6 amu^½ Å in mass-weighted distance, and give 0.02 eV to phonons, so the emission peaks at 0.82 eV. They relax too little within the cell for the phonons' energy to be told from noise, but by a classical estimate the band is 0.08 eV wide at half its height at 300 K. As it came, that energy is 23 meV, for a Huang–Rhys factor of 0.9, which is only for information. The two states' parabolas cross 8.4 eV up, which is the classical barrier to capture without light. Any error in HSE06's gap passes into these energies.", "Where Zr has a partly filled d or f shell, its levels are less sure, since its starting structures and spins come from semilocal functionals, and a hybrid too can misplace such a shell. Not every starting structure settled in the search for a distortion that traps a hole at a charge of 0, so a lower state at a charge of +1 may have been missed.", "No functional gave this defect settled charges or levels, so there are none to compare. The defect wasn't calculated in DD-RSH-CAM.", "Across a series of dopants on W's site in this crystal, r²SCAN+rVV10, HSE06 and DD-RSH-CAM mostly agree on the trend of the levels that all three give as values. Among 15 dopants, 109 pairs of those levels have the same charges and lie at least 5% of the gap apart in some functional, and all three put 108 of these pairs in the same order. That leaves out any level that one of them doesn't settle, on which they may agree less. On whether a dopant can turn positive, negative, both or neither anywhere in the gap, they agree for 13 of the 15 whose stable charges all three give."]}, "run_times": {"this_property": ["Our DFT code, r²SCAN single point, 2 runs (6 atoms): 4 s (363 k-points) and 6 s (98 k-points) on 4 vCPUs.", "Our DFT code, r²SCAN single point with band energies, 3 runs (6 atoms): from 4 s (98 k-points, bands at 27 k-points) to 15 s (243 k-points, bands at 4 k-points) on 4 vCPUs, summing to 28 s.", "Our DFT code, HSE06 single point with band energies (6 atoms, 128 k-points, bands at 3 k-points): 21 s on 16 vCPUs (AMD EPYC).", "Our DFT code, r²SCAN DFPT Γ-point phonons, permittivity and Born charges with their ground state (6 atoms, 128 k-points, further k-points of its own for the field's response): 44 s on 4 vCPUs (AMD EPYC 9R45).", "pydefect, finite-size charge corrections, 27 runs: 2 to 4 s each on 4 vCPUs, summing to 80 s.", "Its runs, timed or not, include those on the perfect crystal, and the semilocal search for the defect's structures."]}}